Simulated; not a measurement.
{"formula": "Ni6Ga2B", "space_group": "Fm-3m", "property": "plasma frequency and Fermi velocity", "method": {"name": "r²SCAN", "program": "The DFT code and BoltzTraP2 26.3.1", "known_error": "In our tests on 28 metals, its plasma frequencies missed the measured ones by 13% in the median and were mostly too high, most of all in the magnets Fe and FeSn, at 1.7 and 2.6 times the measured."}, "notes": ["BoltzTraP2 interpolated the bands from 84 irreducible k-points. The sums over the Fermi surface are at 300 K, without spin–orbit coupling. The plasma frequency is Drude's, unscreened. All electrons are taken to have one mean free path λ, which isn't calculated. Correlations that make electrons heavier are left out."], "structure": {"cell": {"a": 7.282}, "sites": [["Ni", "24e", 0.2596, 0, 0], ["Ga", "8c", 0.25, 0.25, 0.25], ["B", "4a", 0, 0, 0]], "relaxed_in": "r²SCAN", "starting_structure": "a calculated one from the Alexandria database"}, "values": {"plasma_frequency_eV": 3.62, "rms_fermi_velocity_1e5_m_per_s": 3.07, "resistivity_times_mean_free_path_1e-16_ohm_m2": 13.3}, "ground_state": {"method": "r²SCAN", "program": "dft", "energy_above_hull_meV_per_atom": 21, "magnetic_order": "none"}, "notes_on_the_results": {"notes": ["On their own k-mesh, these sums have 0.57 states per eV and atom at the Fermi level."]}, "run_times": {"this_property": ["r²SCAN single point with band energies, 2 runs (9 atoms, 8×8×8 k-mesh): 9 s (bands at 35 k-points) and 13 s (bands at 84 k-points) on 4 vCPUs (AMD EPYC).", "r²SCAN single point with band energies (9 atoms, 8×8×8 k-mesh, bands at 320 k-points): 11 s on 16 vCPUs (AMD EPYC).", "BoltzTraP2, band interpolation and Boltzmann transport, 2 runs (9 atoms, 5 bands): 4 s (35 irreducible k-points) and 5 s (84 irreducible k-points) on 4 vCPUs (AMD EPYC).", "Together these used 5.0 vCPU-minutes."]}}